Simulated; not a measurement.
{"formula": "V3S5", "space_group": "P-1", "property": "relaxed structure and formation energy", "method": {"name": "r²SCAN", "program": "dft", "known_error": "On magnetic metals in our tests, it missed measured formation enthalpies by 0.08 eV per atom and volumes by 2% on average. Its competing phases and elements may have used any of our builds. Put on one zero, their energies agreed within 0.13 meV per atom in nine of ten, but about one magnetic run in fifty ended in another state."}, "notes": ["The hull is built from a list of measured and predicted phases of these elements, in the same method. Most of those were relaxed by a learned potential and then loosely by DFT, which in a few left the potential's cell as it was.", "In our tests the cohesive energies of 22 transition metals missed by 0.4 eV per atom on average, and a compound carries its elements' errors in proportion.", "The states at the Fermi level are averaged over about 0.1 eV.", "A label such as V1 counts that element's sites, in the structure's order.", "The formation energy is relative to bcc V and orthorhombic S₈.", "Without a U, r²SCAN can turn an insulating sulfide or selenide with moments into a metal, as r²SCAN did GaV₄S₈ in our tests, though most such metals had no gap in HSE06 either.", "r²SCAN can give a metal moments that are too large, or that the real one lacks, and can choose the wrong order.", "r²SCAN's large moments on V made several metals' volumes over 5% too large in our tests."], "caution": "Some of these results are doubtful; see the notes after them.", "structure": {"cell": {"a": 5.937, "b": 6.614, "c": 8.14, "alpha": 105.81, "beta": 111.58, "gamma": 91.55}, "sites": [["V", "1a", 0, 0, 0], ["V", "1e", 0.5, 0.5, 0], ["V", "2i", 0.1045, 0.7019, 0.2282], ["V", "2i", 0.3302, 0.0933, 0.5947], ["S", "2i", 0.0172, 0.9589, 0.6948], ["S", "2i", 0.1989, 0.4343, 0.6979], ["S", "2i", 0.2065, 0.3569, 0.0929], ["S", "2i", 0.3716, 0.8426, 0.1007], ["S", "2i", 0.4192, 0.746, 0.5118]], "relaxed_in": "r²SCAN", "before_relaxation": {"source": "a calculated one from the Materials Project", "space_group": "P-1", "cell": {"a": 5.79, "b": 6.659, "c": 8.138, "alpha": 108.21, "beta": 110.16, "gamma": 91.01}, "sites": [["V", "1a", 0, 0, 0], ["V", "1e", 0.5, 0.5, 0], ["V", "2i", 0.1143, 0.7157, 0.2305], ["V", "2i", 0.3189, 0.1222, 0.6177], ["S", "2i", 0.0142, 0.9506, 0.6896], ["S", "2i", 0.1891, 0.45, 0.6996], ["S", "2i", 0.2041, 0.3587, 0.0918], ["S", "2i", 0.3811, 0.8489, 0.1016], ["S", "2i", 0.4178, 0.753, 0.5047]]}}, "values": {"formation_energy_eV_per_atom": -1.147, "energy_above_hull_meV_per_atom": 25, "cohesive_energy_eV_per_atom": 4.75, "band_gap_eV": 0.0, "states_at_fermi_level_per_eV_per_atom": 0.35, "unenhanced_sommerfeld_coefficient_mJ_per_K2_per_mol_of_atoms": 0.82, "density_g_per_cm3": 3.67, "volume_Å3_per_atom": 17.69, "magnetic_order": "ferromagnetic", "kind_of_order_is_decided_in_this_method": false, "net_moment_μB_per_formula_unit": 5.0, "dimensions_of_bonding": 3, "is_polar": false, "nearest_neighbours_Å": {"V–S": 2.31}, "neighbours": {"V1": "6 S (2 at 2.42, 2 at 2.43 and 2 at 2.47 Å) and 2 V at 2.99 Å [VS₆ octahedron, angles 85 to 95°]", "V2": "6 S (2 at 2.36, 2 at 2.40 and 2 at 2.43 Å) [VS₆ octahedron, angles 86 to 94°]", "V3 and V4": "6 S at 2.31 to 2.51 Å and 3 V at 2.99 to 3.21 Å [VS₆ octahedron, angles 82 to 98°]", "S1, S3 and S4": "4 V at 2.37 to 2.51 Å", "S2": "3 V (1 at 2.33, 1 at 2.36 and 1 at 2.44 Å)", "S5": "3 V (1 at 2.31 and 2 at 2.34 Å)"}, "lowest_mixture_of_other_formulas": [{"formula": "V5S8", "space_group": "C2/m", "share_of_atoms": 0.948, "formation_energy_eV_per_atom": -1.2, "structure_is_from": "the Materials Project"}, {"formula": "VS4", "space_group": "C2/c", "share_of_atoms": 0.052, "formation_energy_eV_per_atom": -0.657, "structure_is_from": "the Materials Project"}], "energy_above_that_mixture_meV_per_atom": 25}, "notes_on_the_results": {"notes": ["DFT took every step of the relaxation. Its relaxation looked for no distortion of lower symmetry, except any that an order of spins or orbitals brings. A separate calculation of its harmonic phonons, in the same method, gave an imaginary mode. That may mean that the crystal would distort at 0 K, but in a metal or a magnet it can also be only an error of that calculation. These values are for the structure as given.", "Through its 6 S, each V shares faces with 0 to 2 V, edges with 0 to 6 V, and corners with 1 to 12 V (V–S–V 126 to 136°).", "Another structure of this formula, one built by analogy with a form of Nb₃S₅, in space group P1, lies 33 meV per atom above the crystal.", "The magnetic order is undecided, since the lowest states are too close to rank with confidence."]}, "run_times": {"relaxation_and_ground_state": ["The learned potential PET-OMat, first guess at the structure, which DFT may not use (16 atoms): 12 s on 4 vCPUs (AMD EPYC).", "r²SCAN single point (16 atoms, 36 k-points, spin-polarised): 98 s on 16 vCPUs (AMD EPYC).", "r²SCAN relaxation, 10 runs (spin-polarised): from 23 s (16 atoms, 48 k-points, 7 steps) to 4.3 min (64 atoms, 40 k-points, 8 steps) on 16 vCPUs (AMD EPYC), summing to 17 min.", "r²SCAN single point, 97 runs: from 9 s (16 atoms, 180 k-points, light settings) to 3.3 min (64 atoms, 108 k-points, spin-polarised) on 16 vCPUs (AMD EPYC), summing to 56 min.", "r²SCAN single point (16 atoms, 36 k-points, spin-polarised): 29 s on 4 vCPUs (Intel Xeon Platinum 8488C).", "r²SCAN relaxation (16 atoms, 180 k-points, spin-polarised, 7 steps): 47 s on 16 vCPUs (AMD EPYC).", "r²SCAN single point with band energies, 2 runs (16 atoms, 432 k-points, spin-polarised): 45 s (bands at 30 k-points) and 88 s (bands at 426 k-points) on 16 vCPUs (AMD EPYC).", "Together these used 21 vCPU-hours."]}}